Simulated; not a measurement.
{"property": "binding energies and charge levels of a defect pair", "host": "θ-Al₂O₃", "formula": "Al2O3", "space_group": "C2/m", "defect": "F on a site of O next to Mg on a site of Al", "symbol": "F_O–Mg_Al", "method": "The defects' values and the gaps are calculated by DFT, and not measured. The main ones are the hybrid HSE06's, with PBE0's and r²SCAN's beside them where those were obtained. The program is the DFT code, a plane-wave PAW code, at 420 eV, with one mean-value k-point in each supercell. In every functional the cell is held at r²SCAN's lattice, and the host's sites and the distances between them are r²SCAN's. At each charge r²SCAN relaxed many starts in the small cell (sites, bonds made or broken, spins and random moves), and the best of those in the main cell. HSE06 then relaxed the best few at the charges that might be stable, with further starts where a carrier might settle on one atom. PBE0, whose gap is wider, relaxed HSE06's lowest states again. Charged cells have Kumagai and Oba's correction (Phys. Rev. B 89, 195205), by our own code, with the static permittivity. Band edges are the perfect crystal's in the same functional, a hybrid's from a coarse mesh plus r²SCAN's change to a fine one, and they aren't shifted to the measured gap. As a check of the size, r²SCAN's lowest structures were relaxed again in the large cell. There is no spin–orbit coupling, dispersion term or vibrational energy. Each run's spin is collinear and fixed. Open shells with no net spin were tried only on dangling bonds in a covalent crystal, or where some moments had turned over by themselves. Holes on separate anions were mostly tried only with parallel spins, so their net spin is undecided.", "known_error": "Against 60 measured levels of pairs, most of them in Si and none a deep one in an oxide, this method's HSE06 missed by 0.09 eV on average and by at most 0.42, so close levels or spins may be in the wrong order, and 14 of the 60 came out metastable or at or beyond a band's edge. Against 18 measured binding energies HSE06 missed by 0.21 eV on average and by at most 0.74, nearly always binding too strongly. Other functionals' values weren't checked against measurements. Levels in wide-gap oxides and nitrides are probably less sure, since they move with the share of exact exchange. The large cell moved about 95% of r²SCAN's levels and bindings by 0.09 eV or less, though it tends to move a layered host's further. Searching 61 defects again, with three times the random moves, found a lower state in HSE06 for 5 of them, by 0.2 to 0.5 eV, and at 7 of 183 stable charges.", "definitions": "The two parts are nearest neighbours of their kinds of site, and an interstitial lies beside its partner or on an atom beside it. A binding energy is the separate parts' energy less the pair's, so it's positive where they attract. At a fixed charge the parts share it in the cheapest way that their counted states allow, which may leave a hole (h⁺) or an electron (e⁻) to the crystal. At a given Fermi level each has its own stable charge, and electrons come and go at that level. A neutral defect is the lowest of its neutral state and its charged ones with their carriers given to the crystal, at the band's edge or self-trapped. Each charge has the lowest sites, shape and spin that were found for it, so a level may join states on unlike sites. Levels are thermodynamic. Stable charges, structures and unlabelled values are HSE06's. A level at or just beyond an edge is of a localised state, and may lie inside the real gap, above all where HSE06's is too narrow. Another functional's values are for the same charges, from its own valence band, and may lie outside its own gap. They're left out where no such state was obtained in it, or its lowest isn't counted. A state isn't counted if a carrier has over 30% of its weight spread on the far half of the atoms, so shallow, hydrogen-like levels are missing, and such a donor or acceptor shows as charged across the gap. Nor is one in which the host breaks down at an extreme charge, by joining its anions with more holes than the parts bring or by further atoms leaving their sites, though most that have a milder charge's shape do count, as do most pairs with v_O at +2. Such states weren't searched in full. A state's energy is its cell's less the perfect cell's, with its electrons exchanged at the valence band's top and no reservoir for its atoms. Its nearest atoms are in Å from its middle. An atom's moment is the spin in its share of the cell, which can be a neighbour's dangling bond's. A small v is a vacancy.", "notes_with_values_in_HSE06_unless_they_name_another_method": [], "band_gap_eV": {"HSE06": 6.57, "PBE0": 7.32, "r2SCAN": 5.55}, "binding_energies": {"at_fixed_charge": [{"reaction": "F_O(+1) + Mg_Al(0) → F_O–Mg_Al(+1)", "binding_eV": {"HSE06": 0.55, "PBE0": 0.54}}, {"reaction": "F_O(+1) + Mg_Al(-1) → F_O–Mg_Al(0)", "binding_eV": {"HSE06": 0.97, "PBE0": 0.96, "r2SCAN": 0.97, "r2SCAN_in_the_large_cell": 0.96}}, {"reaction": "F_O(-1) + Mg_Al(-1) → F_O–Mg_Al(-2)", "binding_eV": {"HSE06": 0.28, "PBE0": 0.28, "r2SCAN": 0.26, "r2SCAN_in_the_large_cell": 0.3}}], "by_fermi_level_in_HSE06": [{"fermi_level": "the valence band's top", "reaction": "F_O(+1) + Mg_Al(+1) + e⁻ → F_O–Mg_Al(+1)", "binding_eV": {"HSE06": 0.37}}, {"fermi_level": "mid-gap", "reaction": "F_O(+1) + Mg_Al(-1) → F_O–Mg_Al(0)", "binding_eV": {"HSE06": 0.97}}, {"fermi_level": "the conduction band's bottom", "reaction": "F_O(-1) + Mg_Al(-1) → F_O–Mg_Al(-2)", "binding_eV": {"HSE06": 0.28}}], "between_neutral_defects_in_HSE06": {"binding_eV": {"HSE06": 6.73}, "with_their_carriers_in_the_crystal": []}, "further_apart_in_r2SCAN": {"charge": 0, "about": "Some pairings beyond nearest neighbours, on the nearest pair's kinds of site, each relaxed once at its spin, with no search. A negative energy means that it's bound more strongly.", "pairings": [{"sites_apart_Å": 3.41, "energy_above_the_nearest_pair_eV": {"r2SCAN": 0.44}}, {"sites_apart_Å": 3.58, "energy_above_the_nearest_pair_eV": {"r2SCAN": 0.55}}, {"sites_apart_Å": 4.2, "energy_above_the_nearest_pair_eV": {"r2SCAN": 0.55}}]}}, "stable_charges_in_HSE06": [1, 0, -2], "charge_transition_levels": [{"transition": "(+1/0)", "above_valence_band_eV": {"HSE06": 0.15, "PBE0": 0.53}, "below_conduction_band_in_HSE06_eV": 6.42}, {"transition": "(0/-2)", "above_valence_band_eV": {"HSE06": 6.43, "PBE0": 6.82, "r2SCAN": 5.64, "r2SCAN_in_the_large_cell": 5.62}, "below_conduction_band_in_HSE06_eV": 0.14}], "levels_of_metastable_charges_between": [{"transition": "(-1/-2)", "above_valence_band_eV": {"HSE06": 6.03, "r2SCAN": 5.33}, "below_conduction_band_in_HSE06_eV": 0.54}], "parts_alone": {"F_O": {"stable_charges_in_HSE06": [1, -1], "charge_transition_levels": [{"transition": "(+1/-1)", "above_valence_band_eV": {"HSE06": 6.08, "PBE0": 6.48, "r2SCAN": 5.29, "r2SCAN_in_the_large_cell": 5.29}, "below_conduction_band_in_HSE06_eV": 0.48}], "levels_of_metastable_charges_between": [{"transition": "(+1/0)", "above_valence_band_eV": {"HSE06": 6.33, "PBE0": 6.73, "r2SCAN": 5.46, "r2SCAN_in_the_large_cell": 5.45}, "below_conduction_band_in_HSE06_eV": 0.24}, {"transition": "(0/-1)", "above_valence_band_eV": {"HSE06": 5.83, "PBE0": 6.23, "r2SCAN": 5.13, "r2SCAN_in_the_large_cell": 5.13}, "below_conduction_band_in_HSE06_eV": 0.73}]}, "Mg_Al": {"stable_charges_in_HSE06": [1, 0, -1], "charge_transition_levels": [{"transition": "(+1/0)", "above_valence_band_eV": {"HSE06": 0.18, "PBE0": 0.56}, "below_conduction_band_in_HSE06_eV": 6.39}, {"transition": "(0/-1)", "above_valence_band_eV": {"HSE06": 0.57, "PBE0": 0.95, "r2SCAN": 0.24, "r2SCAN_in_the_large_cell": 0.21}, "below_conduction_band_in_HSE06_eV": 6.0}]}}, "states": [{"method": "HSE06", "charge": 2, "stable_for_fermi_levels_eV": null, "net_spin_μB": 2, "structure": "One F lies on a 3-fold site of O, with 1 Mg at 1.88 Å, 2 Al at 1.97 Å and 1 O at 2.45 Å. One Mg lies on a 4-fold site of Al, with 3 O at 1.85 to 1.94 Å and 1 F at 1.88 Å. Those two atoms are 1.88 Å apart. Its largest moments, in μB, are 0.63 on O, 0.62 on O, 0.29 on O and 0.29 on O.", "energy_eV": {"HSE06": -1626.35}, "of_which_Kumagai_Oba_correction_eV": 0.743}, {"method": "HSE06", "charge": 1, "stable_for_fermi_levels_eV": [0.0, 0.15], "net_spin_μB": 1, "structure": "One F lies on a 3-fold site of O, with 2 Al at 1.78 to 2.09 Å and 1 Mg at 2.13 Å. One Mg lies on a 6-fold site of Al, with 5 O at 1.93 to 2.10 Å and 1 F at 2.13 Å. Those two atoms are 2.13 Å apart. Its largest moments, in μB, are 0.80 on O.", "energy_eV": {"HSE06": -1626.438}, "of_which_Kumagai_Oba_correction_eV": 0.197, "nearest_atoms": ["F -0.20 0.77 0.71", "Mg 0.20 -0.77 -0.71", "Al 0.27 0.71 2.42", "O 2.05 -0.76 -0.16", "O -1.75 -0.76 -1.20", "O 0.29 0.82 -1.94", "O 0.28 -2.35 -1.98", "Al 0.18 2.27 -0.70", "O -0.14 -2.34 0.66"], "next_state_found": {"method": "HSE06", "higher_by_eV": {"HSE06": 0.04}, "net_spin_μB": 1, "structure": "One F lies on a 3-fold site of O, with 1 Mg at 1.91 Å, 2 Al at 1.95 to 1.98 Å and 1 O at 2.45 Å. One Mg lies on a 4-fold site of Al, with 3 O at 1.85 to 1.95 Å and 1 F at 1.91 Å. Those two atoms are 1.91 Å apart. Its largest moments, in μB, are 0.64 on O and 0.27 on O."}}, {"method": "HSE06", "charge": 0, "stable_for_fermi_levels_eV": [0.15, 6.43], "net_spin_μB": 0, "structure": "One F lies on a 3-fold site of O, with 2 Al at 1.78 to 2.07 Å and 1 Mg at 2.14 Å. One Mg lies on a 6-fold site of Al, with 5 O at 1.95 to 2.10 Å and 1 F at 2.14 Å. Those two atoms are 2.14 Å apart.", "energy_eV": {"HSE06": -1626.291}, "of_which_Kumagai_Oba_correction_eV": 0, "nearest_atoms": ["F -0.19 0.81 0.67", "Mg 0.19 -0.81 -0.67", "Al 0.29 0.72 2.38", "O 2.09 -0.73 -0.22", "O -0.21 -2.31 0.57", "O -1.75 -0.72 -1.28", "O 0.29 -2.31 -2.04", "Al 0.19 2.28 -0.74", "O 0.30 0.83 -1.97"], "next_state_found": {"method": "HSE06", "higher_by_eV": {"HSE06": 0.21}, "net_spin_μB": 0, "structure": "One F lies on a 3-fold site of O, with 1 Mg at 1.95 Å, 2 Al at 1.96 Å and 1 O at 2.46 Å. One Mg lies on a 4-fold site of Al, with 3 O at 1.86 to 1.89 Å and 1 F at 1.95 Å. Those two atoms are 1.95 Å apart."}}, {"method": "HSE06", "charge": -1, "stable_for_fermi_levels_eV": null, "net_spin_μB": 1, "structure": "One F lies on a 3-fold site of O, with 2 Al at 1.84 to 1.89 Å and 1 Mg at 2.14 Å. One Mg lies on a 6-fold site of Al, with 5 O at 1.97 to 2.15 Å and 1 F at 2.14 Å. Those two atoms are 2.14 Å apart. Its largest moments, in μB, are 0.32 on Al.", "energy_eV": {"HSE06": -1619.467}, "of_which_Kumagai_Oba_correction_eV": 0.173}, {"method": "HSE06", "charge": -2, "stable_for_fermi_levels_eV": [6.43, 6.57], "net_spin_μB": 0, "structure": "One F lies between the sites, with 2 Al at 1.84 to 1.86 Å and 6 O at 2.28 to 2.39 Å. One Mg lies on a 6-fold site of Al, with 5 O at 1.97 to 2.11 Å. A 3-fold site of O is empty, 4.02 Å from the F and 1.90 Å from the Mg. Those two atoms are 2.57 Å apart. Of the host's other atoms, these have drawn together: Al–O from 3.14 to 2.14 Å.", "energy_eV": {"HSE06": -1613.436}, "of_which_Kumagai_Oba_correction_eV": 0.696, "nearest_atoms": ["F 1.84 0.95 -0.60", "Mg 0.01 -0.49 0.48", "Al -2.52 0.87 -0.21", "Al -2.77 -1.74 -0.17", "Al 3.04 -0.38 -0.20", "Al 3.01 2.35 -0.22", "O -0.44 1.02 -0.69", "O 0.36 -2.01 -0.76", "O 1.92 -0.53 1.23", "O -0.16 -2.03 1.86", "O -0.17 1.08 1.88", "O 2.88 -0.55 -1.98", "O 2.83 2.52 -1.98", "O 1.79 2.52 1.13", "O 4.12 1.00 0.13"], "next_state_found": {"method": "HSE06", "higher_by_eV": {"HSE06": 0.22}, "net_spin_μB": 0, "structure": "One F lies between the sites, with 2 Al at 1.77 to 2.01 Å, 1 Mg at 2.08 Å and 2 O at 2.24 to 2.27 Å. One Mg lies on a 6-fold site of Al, with 5 O at 1.98 to 2.15 Å and 1 F at 2.08 Å. A 3-fold site of O is empty, 1.57 Å from the F and 1.92 Å from the Mg. Those two atoms are 2.08 Å apart."}}, {"method": "HSE06", "charge": -3, "stable_for_fermi_levels_eV": null, "net_spin_μB": 1, "structure": "One F lies between the sites, with 2 Al at 1.85 to 1.88 Å and 5 O at 2.30 to 2.37 Å. One Mg lies on a 6-fold site of Al, with 5 O at 1.95 to 2.12 Å. A 3-fold site of O is empty, 3.98 Å from the F and 1.90 Å from the Mg. Those two atoms are 2.55 Å apart. Of the host's other atoms, these have drawn together: Al–O from 3.14 to 1.96 Å. Its largest moments, in μB, are 0.30 on Al and 0.23 on Al.", "energy_eV": {"HSE06": -1605.844}, "of_which_Kumagai_Oba_correction_eV": 1.575}], "search": {"charges_tried": [-4, -3, -2, -1, 0, 1, 2], "r2SCAN_relaxations_in_the_small_cell": 514, "r2SCAN_relaxations_in_the_main_cell": 42, "HSE06_relaxations": 22}, "host_crystal": {"lattice": "relaxed in r²SCAN", "primitive_cell_Å": ["0.0000 2.9092 0.0000", "-1.3529 0.0000 5.4543", "5.9033 -1.4546 -0.0127"], "atoms_Å": ["Al 0.6674 0.0000 1.6106", "Al 3.8830 1.4546 3.8310", "Al 3.7904 0.0000 0.9883", "Al 0.7599 1.4546 4.4533", "O 1.0732 0.0000 3.3170", "O 3.4771 1.4546 2.1246", "O 1.9574 0.0000 0.3608", "O 2.5929 1.4546 5.0808", "O 4.8216 0.0000 4.1177", "O -0.2713 1.4546 1.3239"], "static_permittivity_in_r2SCAN_xx_yy_zz": [8.1, 8.5, 8.4], "supercells": {"small": {"atoms": 100, "nearest_image_Å": 10.2}, "main": {"atoms": 190, "nearest_image_Å": 12.9, "matrix": [[4, -1, 0], [1, -1, -2], [3, 2, 1]], "k_point": [0.188, 0.353, 0.25]}, "large": {"atoms": 380, "nearest_image_Å": 16.2}}}, "run_times": ["search of many r²SCAN relaxations, four at a time, in the small cell, 10 runs (100 atoms): 790 to 1,812 s each on 16 vCPUs (AMD EPYC, Intel Xeon).", "r²SCAN relaxation, in the main cell, 47 runs: 33 to 161 s each on 8 vCPUs (AMD EPYC).", "HSE06 band edges, in the primitive cell (10 atoms): 11 s on 32 vCPUs (AMD EPYC).", "r²SCAN band edges, in the primitive cell, 2 runs (10 atoms): 6 to 38 s each on 32 vCPUs (AMD EPYC).", "HSE06 relaxation, in the main cell, 23 runs: 5 to 19 s each on one H100.", "r²SCAN relaxation, in the large cell, 4 runs: 4 to 8 s each on one H100.", "PBE0 relaxation, in the main cell, 5 runs: 5 to 10 s each on one H100.", "PBE0 band edges, in the primitive cell (10 atoms): 12 s on 32 vCPUs (AMD EPYC)."]}